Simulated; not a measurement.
{"material": "amorphous Al₆₁Hf₃₀Zr₉ oxide", "family": "amorphous high-κ oxides", "design": {"base": "Al", "second": "Zr", "second_percent": 9, "third": "Hf", "third_percent": 30, "fourth": null, "fourth_percent": 0, "nitrogen": 0}, "nominal_atomic_percent": {"Al": 22.63, "Hf": 11.13, "O": 62.89, "Zr": 3.34}, "method": "One cell of this glass, which learned potentials quenched from the melt and DFT then relaxed. One cell's values scatter about the glass's. Springs kept the hot anions from pairing. So fast a quench leaves more disorder than a real glass has, and the composition may really crystallise or unmix. VASP then calculated the cells in r²SCAN+rVV10 at one k-point, without spin. A cell counts as relaxed if no force is over 0.15 eV/Å. A learned potential proposes how the ions follow a strain or a field, and directions in which it slides are pinned. That can leave one cell's modulus a fifth too high. The moduli are Voigt's averages, an upper bound. Neighbours are counted within 1.32 times the cation's usual distance to its three nearest anions, and their means are over the cations. The mean bond length averages each kind of bond's median. The formation energy is from the elements' crystals and molecules, whose runs had their own cutoff and k-meshes, with no correction. The electrons' responses are plain r²SCAN's. The spectrum is of independent electrons on a finer mesh, with the empty bands raised by HSE06's shift. Tauc's line is fitted where α is 30,000 to 200,000 per cm, and no gap is given where it ends well below the cells' lowest transitions. The index is at 633 nm, from ε∞ in a finite field, with that spectrum's dispersion.", "check_against_measurements": {"summary": "Against measurements on dense films and bulk glasses of oxides and oxynitrides, this method's mean error, and its root-mean-square error in a change, were: density 1% low and 5% (45 cases); Young's modulus 18% low and 21% (29 cases); index 1% high and 3% (34 cases); dielectric constant κ 3% low and 37% (76 cases); Tauc gap 13% low and 23% (31 cases, and 1 with no value). Over amorphous materials of all sorts, they were 1% high and 2% for 50 bond lengths, and 1% high and 13% for 53 coordination numbers. No formation energy or thermal conductivity was compared.", "properties": {"density": {"bar": "met", "least_change_taken_as_resolved": "12%"}, "Young's modulus": {"bar": "missed, with an error in a change of 21% (23% among films), against a bar of 11% and 64% for predicting no change", "least_change_taken_as_resolved": "26%"}, "refractive index": {"bar": "missed, with an error in a change of 4.1% among films, against a bar of 3.5% and 19% for predicting no change", "least_change_taken_as_resolved": "7%"}, "dielectric constant κ": {"bar": "missed, with an error in a change of 37% (45% among films), against a bar of 15% and 90% for predicting no change", "least_change_taken_as_resolved": "57%"}, "Tauc gap": {"bar": "missed, with an error in a change of 23%, against a bar of 9% and 39% for predicting no change", "least_change_taken_as_resolved": "26%"}, "mean bond length": {"bar": "missed, with an error in a change of 2.7% among films, against a bar of 2% and 22% for predicting no change", "least_change_taken_as_resolved": "4%"}, "mean coordination number": {"bar": "missed, with an error in a change of 13% (15% among films), against a bar of 10% and 69% for predicting no change", "least_change_taken_as_resolved": "17%"}}}, "atoms_in_the_cell": {"Al": 22, "Hf": 11, "O": 63, "Zr": 4}, "density_g_per_cm3": 5.63, "youngs_modulus_gpa": 130.346, "mean_coordination": 5.405, "mean_bond_length_angstrom": 1.955, "formation_energy_ev_per_atom": -3.425, "bulk_modulus_gpa": 134.026, "shear_modulus_gpa": 48.713, "failures": [], "structure_from_the_learned_potential": {"cubic_cell_side_angstrom": 10.516, "positions_angstrom": {"Al": [[6.135, 6.271, 7.008], [9.496, 3.182, 8.95], [0.412, 4.508, 0.147], [0.931, 6.486, 8.776], [10.44, 0.333, 5.977], [2.456, 2.848, 0.674], [9.545, 8.631, 1.767], [4.258, 4.323, 5.695], [7.373, 9.142, 0.158], [8.147, 5.266, 4.589], [8.315, 5.52, 9.085], [2.519, 4.041, 3.214], [4.274, 5.85, 1.846], [8.268, 3.344, 1.546], [7.542, 8.45, 4.695], [10.147, 9.455, 9.102], [8.783, 8.072, 7.559], [2.835, 6.92, 6.742], [1.656, 6.875, 1.599], [5.339, 8.797, 6.981], [3.407, 1.898, 6.445], [6.619, 3.485, 7.333]], "Hf": [[0.741, 4.21, 6.137], [4.718, 1.033, 9.899], [1.52, 1.616, 8.551], [7.076, 6.323, 1.968], [4.165, 7.7, 9.75], [10.498, 7.595, 4.612], [7.688, 0.71, 8.409], [6.166, 1.061, 5.582], [5.744, 4.173, 10.099], [8.184, 0.344, 3.23], [0.45, 1.995, 2.987]], "O": [[6.073, 2.354, 8.88], [2.454, 1.254, 10.493], [2.862, 8.069, 1.068], [0.074, 9.002, 0.337], [4.14, 4.047, 3.981], [5.982, 10.374, 7.27], [5.144, 2.865, 6.281], [5.245, 7.044, 2.636], [5.733, 4.867, 8.188], [9.191, 9.035, 3.498], [3.332, 9.292, 3.4], [8.294, 7.617, 1.032], [3.475, 1.566, 8.18], [6.51, 0.078, 9.942], [1.076, 3.669, 1.647], [10.372, 7.839, 8.328], [6.737, 2.736, 0.957], [9.509, 10.256, 7.369], [10.091, 5.226, 9.039], [0.096, 2.909, 7.507], [2.719, 3.538, 6.291], [8.068, 4.608, 2.825], [1.635, 0.953, 6.439], [9.867, 5.431, 5.126], [3.783, 9.711, 9.878], [2.577, 7.259, 8.569], [1.17, 10.261, 9.062], [1.116, 0.361, 2.167], [7.317, 5.426, 0.05], [4.2, 2.995, 0.212], [1.18, 3.514, 4.237], [7.638, 10.277, 5.161], [6.524, 1.695, 3.64], [9.896, 1.225, 4.54], [9.303, 1.469, 9.294], [0.319, 7.445, 2.558], [5.52, 4.624, 1.847], [7.785, 6.839, 3.829], [1.464, 3.381, 9.715], [3.025, 2.539, 2.383], [7.516, 1.987, 6.743], [4.33, 5.84, 0.058], [1.892, 7.364, 5.23], [5.83, 8.29, 0.514], [4.084, 0.689, 5.341], [8.949, 7.99, 5.836], [7.797, 6.667, 7.902], [6.946, 4.884, 5.873], [8.308, 9.144, 9.081], [2.642, 5.66, 2.458], [6.545, 9.323, 3.279], [6.323, 7.848, 5.898], [8.055, 3.935, 8.352], [1.429, 5.72, 7.163], [5.419, 7.594, 8.245], [8.353, 10.078, 1.359], [4.84, 0.645, 1.511], [3.644, 8.642, 6.583], [9.112, 2.024, 2.323], [0.637, 9.471, 5.153], [1.139, 6.117, 0.122], [4.3, 5.954, 6.307], [9.364, 3.708, 0.229]], "Zr": [[2.648, 9.595, 5.164], [4.928, 9.148, 2.232], [1.901, 9.914, 0.543], [5.163, 2.584, 2.358]]}}, "structure_relaxed_by_dft": {"cubic_cell_side_angstrom": 10.504, "positions_angstrom": {"Al": [[6.132, 6.266, 6.999], [9.505, 3.187, 8.935], [0.406, 4.508, 0.145], [0.934, 6.478, 8.755], [10.418, 0.337, 5.97], [2.443, 2.836, 0.674], [9.543, 8.625, 1.768], [4.265, 4.321, 5.692], [7.374, 9.119, 0.16], [8.132, 5.262, 4.565], [8.309, 5.514, 9.08], [2.512, 4.025, 3.218], [4.265, 5.84, 1.862], [8.25, 3.345, 1.537], [7.531, 8.447, 4.686], [10.145, 9.444, 9.089], [8.769, 8.067, 7.548], [2.834, 6.924, 6.725], [1.652, 6.859, 1.596], [5.333, 8.791, 6.976], [3.416, 1.902, 6.447], [6.621, 3.482, 7.328]], "Hf": [[0.735, 4.207, 6.128], [4.714, 1.034, 9.885], [1.514, 1.604, 8.542], [7.048, 6.341, 1.956], [4.168, 7.681, 9.746], [10.479, 7.592, 4.602], [7.686, 0.713, 8.412], [6.168, 1.062, 5.582], [5.727, 4.175, 10.091], [8.183, 0.35, 3.225], [0.449, 1.999, 2.979]], "O": [[6.073, 2.348, 8.872], [2.448, 1.25, 10.473], [2.864, 8.045, 1.074], [0.077, 8.993, 0.336], [4.138, 4.026, 3.976], [5.993, 10.362, 7.27], [5.142, 2.863, 6.287], [5.215, 7.049, 2.644], [5.729, 4.863, 8.177], [9.179, 9.02, 3.496], [3.317, 9.312, 3.379], [8.301, 7.604, 1.025], [3.481, 1.55, 8.174], [6.501, 0.062, 9.937], [1.061, 3.657, 1.64], [10.362, 7.829, 8.314], [6.716, 2.738, 0.953], [9.499, 10.24, 7.365], [10.087, 5.211, 9.01], [0.096, 2.893, 7.482], [2.72, 3.538, 6.28], [8.059, 4.609, 2.811], [1.638, 0.951, 6.429], [9.851, 5.424, 5.114], [3.793, 9.689, 9.9], [2.582, 7.257, 8.556], [1.187, 10.236, 9.054], [1.097, 0.347, 2.171], [7.299, 5.425, 0.048], [4.187, 2.99, 0.22], [1.173, 3.51, 4.238], [7.638, 10.267, 5.155], [6.518, 1.697, 3.638], [9.884, 1.225, 4.532], [9.326, 1.467, 9.285], [0.316, 7.432, 2.552], [5.522, 4.63, 1.853], [7.766, 6.838, 3.816], [1.446, 3.369, 9.701], [3.0, 2.516, 2.388], [7.521, 1.99, 6.738], [4.314, 5.827, 0.07], [1.895, 7.366, 5.213], [5.848, 8.24, 0.52], [4.09, 0.692, 5.34], [8.935, 7.978, 5.827], [7.788, 6.66, 7.896], [6.934, 4.879, 5.862], [8.303, 9.137, 9.076], [2.629, 5.637, 2.452], [6.53, 9.317, 3.279], [6.32, 7.842, 5.897], [8.049, 3.928, 8.349], [1.433, 5.721, 7.141], [5.41, 7.585, 8.234], [8.346, 10.065, 1.359], [4.834, 0.652, 1.511], [3.641, 8.642, 6.57], [9.097, 2.031, 2.317], [0.626, 9.463, 5.154], [1.135, 6.114, 0.112], [4.297, 5.951, 6.3], [9.343, 3.716, 0.222]], "Zr": [[2.634, 9.6, 5.155], [4.914, 9.149, 2.219], [1.903, 9.898, 0.554], [5.15, 2.582, 2.366]]}}, "run_times": ["melt and quench on the learned potential PET-MAD-S 1.6 (with VASP's single points, to correct its pressure), 6 runs (97 to 102 atoms): 7,109 to 8,109 s each on 4 vCPUs (AMD EPYC).", "r²SCAN+rVV10 relaxation in VASP, 6 runs (97 to 102 atoms): 362 to 947 s each on 16 vCPUs (AMD EPYC, Intel Xeon).", "r²SCAN response to a field in VASP, 4 runs (97 to 102 atoms): 621 to 2,028 s each on 16 vCPUs (AMD EPYC, Intel Xeon).", "r²SCAN+rVV10 force constants in VASP, 4 runs (97 to 102 atoms): 512 to 631 s each on 16 vCPUs (AMD EPYC, Intel Xeon).", "r²SCAN+rVV10 elastic constants in VASP, 6 runs (97 to 102 atoms): 672 to 2,283 s each on 16 vCPUs (AMD EPYC, Intel Xeon).", "HSE06 levels in VASP, 4 runs (97 to 102 atoms): 154 to 239 s each on 16 vCPUs (AMD EPYC, Intel Xeon).", "r²SCAN optical spectrum in VASP, 4 runs (97 to 102 atoms): 417 to 863 s each on 16 vCPUs (AMD EPYC)."]}